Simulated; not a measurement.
{"title": "an adsorbed ReO₃ taking Cl from the terrace, and leaving as ReO₃Cl, on Re(0001) with 1 Cl on the cell's terrace", "sort": "a metal adatom's uptake of a ligand, and its desorption", "process": "chemical etching, by neutral molecules or atoms in a vacuum, with no ions, light or solvent", "equation": "*ReO₃ + *Cl → ReO₃Cl(g)", "notation": "A star marks an atom or group that is bound to the metal, and (g) one molecule in the gas. The adatom is written with every ligand that touches it, whether or not that also touches the terrace.", "surface": "Re(0001), with one Re adatom as *ReO₃, and 1 further Cl on the terrace in each cell (1.0 per nm²). A learned potential relaxed 240 arrangements, and DFT 3 of the lowest that have just those ligands on the adatom, a further Cl near it and a whole terrace. The lowest that kept those ligands and the terrace in DFT began the search for paths. But the energies count from a form that r²SCAN+rVV10 puts about 0.12 eV lower. It came from a later check, which compared the minima that DFT had already met with any new ones that a learned potential proposed and DFT relaxed, with the further Cl at any distance. Another may be lower still.", "series": [{"series": "A metal's adatom takes a ligand from the terrace and desorbs (the element that it takes: Cl; the atoms of that element that it already has: 0; its other ligands, which are O atoms: 3; the atoms of that element on the cell's terrace: 1)", "what_changes": "the metal and its face", "here": "Re on Re(0001)"}, {"series": "A metal's adatom takes a ligand from the terrace and desorbs (the metal and its face: Re on Re(0001); the atoms of that element that it already has: 0; its other ligands, which are O atoms: 3; the atoms of that element on the cell's terrace: 1)", "what_changes": "the element that it takes", "here": "Cl"}, {"series": "A metal's adatom takes a ligand from the terrace and desorbs (the metal and its face: Re on Re(0001); the element that it takes: Cl; the atoms of that element that it already has: 0; the atoms of that element on the cell's terrace: 1)", "what_changes": "its other ligands, which are O atoms", "here": 3}, {"series": "A metal's adatom takes a ligand from the terrace and desorbs (the metal and its face: Re on Re(0001); the element that it takes: Cl; the atoms of that element that it already has: 0; its other ligands, which are O atoms: 3)", "what_changes": "the atoms of that element on the cell's terrace", "here": 1}], "method": {"slab": "The slab was cut from the bulk crystal, with 4 atomic layers. The lowest 2 are held at the bulk's places. For this record DFT relaxed all but the 32 held atoms of the slab's 69 (Re₆₅O₃Cl), in a periodic cell of 11.01 by 11.01 Å at 120° (1.05 nm²) that is 22.5 Å high.", "dft": "Plane-wave PAW DFT, with a cutoff of 540 eV (around which the plane waves fade out), a 3×3 mesh of k-points centred on Γ, Gaussian smearing of 0.2 eV and a dipole correction. Each gas is one molecule in a box, at the same cutoff. Structures were converged on r²SCAN+rVV10's own forces, to 0.03 eV/Å unless a doubt says otherwise, by our optimiser, in which a learned potential only chooses the next point. Each energy is then a single point with a search for lower electronic states, magnetic ones included. The values in rev-vdW-DF2 and RPBE are such single points on r²SCAN+rVV10's structures, and not those methods' own minima or saddles. RPBE has no dispersion term, so can put a state that dispersion binds, as it does a large adsorbed molecule, far too high.", "search": "Paths were searched with the potential PET-MAD (PET-MAD-S 1.6, learned from r²SCAN without spin), with D3(BJ) added. From 2 choices of reacting atoms it relaxed 101 poses with the bonds half made, tried to climb from 16 of them to saddles, and drove the bonds from 10 other starts, and found 13 paths, repeats included. The choices were of these sorts: with Cl pulled along the terrace; with Cl pulled off the terrace. 2 of the lowest paths were then tried in DFT. The record gives the lowest, preferring those without side reactions. Each saddle has a negative curvature in DFT, and was followed down on both sides. A lower path, or another reaction altogether, may exist. Beside those counts, a second search from 28 new starts, with another learned potential, offered DFT one further path. The path that is given came from it.", "zero_point_terms": "They are harmonic, from the vibrations of 8 atoms at and around the reacting bonds, with all the others held.", "warnings": "The optimiser's points go through the program's interface for dynamics, which can warn of a trajectory's energy whenever the search jumps to an unrelated structure. A real change of electronic state at a given structure shows against its single point, and is then listed as a doubt."}, "known_errors": ["This sort of step hasn't been checked against measurements. In a related check of 14 measured bonds of H, O, Cl and I atoms to metals, r²SCAN+rVV10 overbound by a mean 12% (28% in the four with a halogen), where RPBE erred by 5%.", "In 25 such steps whose site and path were searched again, from other seeds and harder, the barrier moved by a mean 0.09 eV (16%). It fell by 0.1 to 0.2 eV in four, and rose by 0.1 to 0.5 eV in six. ", "Energies are electronic ones, extrapolated to no smearing, with no zero-point, thermal or entropy terms and no spin–orbit coupling. They hold for this slab and coverage, and the slab's size wasn't varied for this case.", "The adatom stands for one that a step edge, an ion or earlier etching has supplied, and the cost of making it isn't included. Real metals often etch through a thicker reacted layer, or as dimers and trimers, which weren't calculated."], "doubts": ["Some of these results are doubtful; see the notes after them."], "reacting_bonds": {"mechanism_searched": "The adatom binds one more Cl, which may also stay bound to the terrace. The path ends at the adsorbed ReO₃Cl, if that has a minimum, and the desorption is then given only as an energy.", "bonds_to_form": ["Re65–Cl69"], "bonds_free_to_break_or_stay": ["Re49–Cl69", "Re50–Cl69", "Re61–Cl69"]}, "outcome": "Two saddles were found on the path. After that the atoms had to be dragged into the product's bonding, and fell out of it when they were let go, so the path's end is no minimum. The path's end lies 3.29 eV above saddle 2, so the whole step needs more than its barrier. The step's largest rise is from the surface before the step to the products apart. The barrier counts from before a move of 3.1 Å to the path's start, whose own saddle wasn't located.", "values": [{"quantity": "barrier, for a part of the step", "definition": "The energy of saddle 2 less that of the surface before the step. It's the path's largest rise from a minimum to a later saddle. The path itself starts 0.17 eV above the latter, and no barrier between those two was calculated.", "eV": {"r²SCAN+rVV10": 1.02, "rev-vdW-DF2": 0.86, "RPBE": 0.75}, "agreement": "The slab's 2 methods with dispersion span 0.16 eV, or 16% of r²SCAN+rVV10's value.", "zero_point_term_to_add_eV": {"r²SCAN+rVV10": -0.01}}, {"quantity": "largest rise", "definition": "Each method's own largest rise from one state to a later one, between the reactants and the products, among the states that it calculated. In r²SCAN+rVV10 it's from the surface before the step to the products apart.", "eV": {"r²SCAN+rVV10": 4.7, "rev-vdW-DF2": 4.0, "RPBE": 2.4}, "agreement": "The slab's 2 methods with dispersion span 0.70 eV, or 15% of r²SCAN+rVV10's value.", "zero_point_term_to_add_eV": {"r²SCAN+rVV10": 0.0}}, {"quantity": "reaction energy", "definition": "The energy of the products apart less that of the surface before the step. It's negative where the step releases energy. The surface after was relaxed from this path's end, and may not be in its lowest form.", "eV": {"r²SCAN+rVV10": 4.7, "rev-vdW-DF2": 4.0, "RPBE": 2.4}, "agreement": "The slab's 2 methods with dispersion agree on the sign, and span 0.70 eV, or 15% of r²SCAN+rVV10's value. RPBE, without dispersion, has the same sign as r²SCAN+rVV10.", "zero_point_term_to_add_eV": {"r²SCAN+rVV10": 0.0}}, {"quantity": "reaction energy to the lowest adsorbed product found", "definition": "The energy of the lowest adsorbed product of a separate search, to which no path was calculated, less that of the surface before the step. In it the adatom is on 3 terrace atoms, and has O at 1.69 Å (clear of the terrace), O at 1.92 Å (on 2 terrace atoms), O at 2.34 Å (on 3 terrace atoms) and Cl at 2.39 Å (on 1 terrace atom).", "eV": {"r²SCAN+rVV10": 1.2, "rev-vdW-DF2": 1.11, "RPBE": 1.29}, "agreement": "The slab's 2 methods with dispersion agree on the sign, and span 0.09 eV, or 7% of r²SCAN+rVV10's value. RPBE, without dispersion, has the same sign as r²SCAN+rVV10."}, {"quantity": "desorption energy from the lowest adsorbed product found", "definition": "The energy of the products apart less that of this adsorbed product. No barrier to it was searched for.", "eV": {"r²SCAN+rVV10": 3.5, "rev-vdW-DF2": 2.89, "RPBE": 1.11}, "agreement": "The slab's 2 methods with dispersion agree on the sign, and span 0.61 eV, or 17% of r²SCAN+rVV10's value. RPBE, without dispersion, has the same sign as r²SCAN+rVV10."}], "notes": ["Where two minima follow each other on the path, the saddle between them wasn't located. They can differ in conformation or in bonding.", "No rate is given, since the barrier or the vibrations that were calculated don't support one."], "states": {"about": "All of these are r²SCAN+rVV10's, unless a key names another method. An atom's number is its place in the cell, and a bonded neighbour is any atom within about 1.3 times the sum of the covalent radii, which at a saddle can be a mere contact. Energies count from the surface before the step, with any arriving gas far away. An imaginary wavenumber is from DFT's curvature along a direction that the optimiser's model gave, so its size is a lower limit. Where a molecule has no bound empty level, its LUMO is a state of its box. A d band's centre is taken from 10 eV below the Fermi level to 5 eV above. The dipole is the whole cell's, and is positive where its positive end is on top.", "in_order": [{"state": "the surface before the step", "is": "a minimum", "energy_eV": 0.0, "lengths_Å": {"Re65–Cl69": 6.36, "Re49–Cl69": 2.51, "Re50–Cl69": 2.51, "Re61–Cl69": 2.51}, "bonded_neighbours_Å": {"Re49": "Cl69 2.51, 9 Re at 2.64 to 2.84", "Re50": "Cl69 2.51, 9 Re at 2.64 to 2.84", "Re61": "Cl69 2.51, 9 Re at 2.64 to 2.84", "Re65": "O68 1.80, O66 1.80, O67 1.80, Re58 2.58, Re59 2.58, Re63 2.58", "Cl69": "Re49 2.51, Re61 2.51, Re50 2.51"}, "bader_charges_e": {"Re49": 0.07, "Re50": 0.07, "Re61": 0.07, "Re65": 1.68, "Cl69": -0.55}, "work_function_eV": 5.0, "d_band_centres_from_the_fermi_level_eV": {"Re49": -0.78, "Re50": -0.78, "Re61": -0.78, "Re65": -1.41}, "dipole_e_Å": 0.17}, {"state": "the path's start", "is": "a minimum", "energy_eV": 0.17, "lengths_Å": {"Re65–Cl69": 4.46, "Re49–Cl69": 2.5, "Re50–Cl69": 2.5, "Re61–Cl69": 2.49}, "other_bonds_since_the_reactants": "Re54–Re65 and Re59–O66 formed, and Re59–O67, Re63–Re65 and Re63–O66 parted"}, {"state": "saddle 1", "is": "a saddle", "energy_eV": 0.73, "lengths_Å": {"Re65–Cl69": 3.64, "Re49–Cl69": 2.45, "Re50–Cl69": 2.45, "Re61–Cl69": 3.36}, "angles_deg": {"Re49–Cl69–Re65": 99, "Re50–Cl69–Re65": 99, "Re61–Cl69–Re65": 146}, "imaginary_wavenumber_per_cm": 98, "bonded_neighbours_Å": {"Re49": "Cl69 2.45, 9 Re at 2.63 to 2.80", "Re50": "Cl69 2.45, 9 Re at 2.63 to 2.80", "Re61": "9 Re at 2.61 to 2.80", "Re65": "O67 1.71, O68 1.79, O66 1.79, Re54 2.59, Re59 2.79, Re58 2.79", "Cl69": "Re49 2.45, Re50 2.45, Re54 2.80"}, "bader_charges_e": {"Re49": 0.08, "Re50": 0.08, "Re61": -0.05, "Re65": 1.89, "Cl69": -0.5}, "work_function_eV": 5.47, "dipole_e_Å": -0.1, "other_bonds_since_the_reactants": "Re54–Re65, Re54–Cl69 and Re59–O66 formed, and Re59–O67, Re63–Re65 and Re63–O66 parted"}, {"state": "intermediate 1", "is": "a minimum", "energy_eV": 0.69, "lengths_Å": {"Re65–Cl69": 3.45, "Re49–Cl69": 2.47, "Re50–Cl69": 2.47, "Re61–Cl69": 3.54}, "other_bonds_since_the_reactants": "Re54–Re65, Re54–Cl69 and Re59–O66 formed, and Re59–O67, Re63–Re65 and Re63–O66 parted"}, {"state": "saddle 2", "is": "a saddle", "energy_eV": 1.02, "lengths_Å": {"Re65–Cl69": 3.25, "Re49–Cl69": 3.17, "Re50–Cl69": 2.4, "Re61–Cl69": 4.01}, "angles_deg": {"Re49–Cl69–Re65": 96, "Re50–Cl69–Re65": 120, "Re61–Cl69–Re65": 139}, "imaginary_wavenumber_per_cm": 86, "bonded_neighbours_Å": {"Re49": "9 Re at 2.60 to 2.77", "Re50": "Cl69 2.40, 9 Re at 2.62 to 2.79", "Re61": "9 Re at 2.61 to 2.76", "Re65": "O67 1.71, O66 1.79, O68 1.81, Re54 2.64, Re58 2.65, Re59 2.86", "Cl69": "Re50 2.40, Re54 2.51"}, "bader_charges_e": {"Re49": -0.01, "Re50": 0.12, "Re61": -0.06, "Re65": 1.9, "Cl69": -0.5}, "work_function_eV": 5.5, "dipole_e_Å": -0.12, "other_bonds_since_the_reactants": "Re54–Re65, Re54–Cl69 and Re59–O66 formed, and Re59–O67, Re63–Re65 and Re63–O66 parted"}, {"state": "intermediate 2", "is": "a minimum", "energy_eV": 0.72, "lengths_Å": {"Re65–Cl69": 3.12, "Re49–Cl69": 3.8, "Re50–Cl69": 2.44, "Re61–Cl69": 4.54}, "other_bonds_since_the_reactants": "Re54–Re65, Re54–Cl69, Re55–Cl69 and Re59–O66 formed, and Re59–O67, Re63–Re65 and Re63–O66 parted"}, {"state": "the path's end", "is": "no minimum, but the point to which the atoms were dragged", "energy_eV": 4.31, "lengths_Å": {"Re65–Cl69": 2.23, "Re49–Cl69": 4.37, "Re50–Cl69": 4.26, "Re61–Cl69": 5.47}, "other_bonds_since_the_reactants": "Re58–Re65, Re58–O68, Re59–Re65, Re59–O67, Re63–Re65 and Re63–O66 parted"}, {"state": "the surface after the step", "is": "a minimum", "bonded_neighbours_Å": {"Re49": "9 Re at 2.62 to 2.75", "Re50": "9 Re at 2.63 to 2.75", "Re61": "9 Re at 2.62 to 2.75"}, "bader_charges_e": {"Re49": -0.08, "Re50": -0.08, "Re61": -0.08}, "work_function_eV": 5.12, "dipole_e_Å": 0.11}, {"state": "the leaving gas", "is": "a molecule of ReO₃Cl", "lengths_Å": {"Re65–Cl69": 2.22}, "bonded_neighbours_Å": {"Re65": "O66 1.70, O67 1.70, O68 1.70, Cl69 2.22", "Cl69": "Re65 2.22"}, "bader_charges_e": {"Re65": 2.75, "Cl69": -0.42}, "homo_lumo_gap_eV": {"r²SCAN+rVV10": 4.66}}]}, "structures": {"about": "Positions in Å of the reacting groups and the atoms that hold them, with the vacuum along +z. The minima and saddles are r²SCAN+rVV10's. The slab is periodic in its plane, so two bonded atoms may be printed a cell apart.", "the path's start": "Re49 1.42 0.77 12.65; Re50 0.00 3.22 12.65; Re54 2.74 3.17 12.69; Re58 5.56 3.14 12.72; Re59 4.12 5.63 12.72; Re61 -1.43 0.77 12.65; Re65 3.83 3.80 14.87; O66 4.00 5.59 14.82; O67 2.78 3.19 16.07; O68 5.47 3.05 14.82; Cl69 -0.01 1.58 14.53", "saddle 1": "Re49 1.39 0.78 12.65; Re50 0.00 3.20 12.65; Re54 2.72 3.16 12.81; Re58 5.58 3.14 12.71; Re59 4.14 5.64 12.71; Re61 -1.40 0.78 12.59; Re65 4.04 3.92 14.90; O66 4.18 5.71 14.82; O67 3.05 3.35 16.18; O68 5.66 3.15 14.82; Cl69 0.90 2.11 14.66", "saddle 2": "Re49 1.38 0.78 12.59; Re50 -0.01 3.17 12.63; Re54 2.76 3.12 12.86; Re58 5.58 3.13 12.71; Re59 4.12 5.63 12.72; Re61 -1.38 0.79 12.59; Re65 4.27 3.79 14.91; O66 4.06 5.57 14.86; O67 3.61 2.88 16.20; O68 6.04 3.44 14.72; Cl69 1.10 3.09 14.74", "the surface after the step": "Re49 1.38 0.79 12.61; Re50 0.00 3.18 12.61; Re54 2.75 3.18 12.61; Re58 5.50 3.18 12.61; Re59 -1.38 -3.97 12.61; Re61 -1.38 0.79 12.61"}, "notes_on_the_results": {"doubts": ["Another proposed path, which might be lower, came to nothing in DFT. It reacted in another way first.", "The program warned of the electronic state or energy of the path's end (density in vacuum)."]}, "run_times": ["search for an adatom's site with the learned potential PET-MAD and D3(BJ), 2 runs (69 atoms): 693 to 705 s each on 16 vCPUs (AMD EPYC).", "r²SCAN+rVV10 relaxation, with the learned potential PET-MAD choosing the steps, 10 runs (64 to 69 atoms): 128 to 472 s each on 16 vCPUs (AMD EPYC, AMD EPYC 9755, Intel Xeon).", "r²SCAN+rVV10 single point, with a search for lower electronic states, 16 runs (64 to 69 atoms): 452 to 1,409 s each on 16 vCPUs (AMD EPYC, AMD EPYC 9755, Intel Xeon, Intel Xeon 6975P-C).", "r²SCAN+rVV10 relaxations of a molecule in the DFT code, from several shapes and spins (5 atoms): 430 s on 8 vCPUs (Intel Xeon).", "search for the step's paths with the learned potential PET-MAD and D3(BJ) (69 atoms): 2,245 s on 16 vCPUs (AMD EPYC).", "starts for a second search with the learned potential PET-MAD and D3(BJ) (69 atoms): 293 s on 8 vCPUs (AMD EPYC).", "searches for saddles and their ends with a learned potential, and not DFT (69 atoms): 61 s on one shared H100.", "single points on a second search's paths with the learned potential PET-MAD and D3(BJ) (69 atoms): 64 s on 4 vCPUs (Intel Xeon).", "r²SCAN+rVV10 search for saddles and their ends in the DFT code, with the learned potential PET-MAD choosing the steps (69 atoms): 30,505 s on 16 vCPUs (Intel Xeon).", "r²SCAN+rVV10 relaxation of a molecule in the DFT code, with the learned potential PET-MAD choosing the steps, 2 runs (5 atoms): 38 to 60 s each on 8 vCPUs (Intel Xeon).", "r²SCAN+rVV10 single point of a molecule in the DFT code, with a search for lower electronic states, 2 runs (5 atoms): 54 to 74 s each on 8 vCPUs (Intel Xeon).", "rev-vdW-DF2 single point of a molecule in the DFT code, with a search for lower electronic states (5 atoms): 29 s on 8 vCPUs (AMD EPYC).", "RPBE single point of a molecule in the DFT code, with a search for lower electronic states (5 atoms): 18 s on 8 vCPUs (AMD EPYC).", "rev-vdW-DF2 single point, with a search for lower electronic states, 2 runs (69 atoms): 501 to 618 s each on 16 vCPUs (AMD EPYC 9755).", "RPBE single point, with a search for lower electronic states, 2 runs (69 atoms): 348 to 424 s each on 16 vCPUs (AMD EPYC, Intel Xeon 6975P-C).", "rev-vdW-DF2 single points on 3 structures in the DFT code, with a search for lower electronic states (69 atoms): 1,116 s on 16 vCPUs (AMD EPYC).", "RPBE single points on 3 structures in the DFT code, with a search for lower electronic states (69 atoms): 988 s on 16 vCPUs (AMD EPYC).", "r²SCAN+rVV10 force constants by finite differences in the DFT code, 4 runs (64 to 69 atoms): 555 to 2,526 s each on 16 vCPUs (AMD EPYC, AMD EPYC 9755, Intel Xeon).", "r²SCAN+rVV10 force constants by finite differences in the DFT code (5 atoms): 131 s on 8 vCPUs (AMD EPYC)."]}